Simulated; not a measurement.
{"formula": "Ni5Al2", "space_group": "Cccm", "property": "relaxed structure and formation energy", "method": {"name": "r²SCAN", "program": "dft", "known_error": "On alloys and other crystals with few anions or none in our tests, it missed measured formation enthalpies by 0.05 eV per atom and volumes by 1.5% on average. Its competing phases and elements may have used any of our builds. Put on one zero, their energies agreed within 0.13 meV per atom in nine of ten, but about one magnetic run in fifty ended in another state."}, "notes": ["A learned potential took the relaxation's first steps, and DFT finished it. No distortion of lower symmetry was looked for, except any that an order of spins or orbitals brings, so the crystal may be unstable against one.", "The hull is built from a list of measured and predicted phases of these elements, in the same method. Most of those were relaxed by a learned potential and then loosely by DFT, which in a few left the potential's cell as it was.", "In our tests the cohesive energies of 22 transition metals missed by 0.4 eV per atom on average, and a compound carries its elements' errors in proportion.", "The states at the Fermi level are averaged over about 0.1 eV.", "A label such as Ni1 counts that element's sites, in the structure's order.", "The formation energy is relative to ferromagnetic fcc Ni and fcc Al.", "Our list of phases has no other structure of this formula, so none was compared."], "values": {"formation_energy_eV_per_atom": -0.358, "energy_above_hull_meV_per_atom": 105, "cohesive_energy_eV_per_atom": 4.71, "band_gap_eV": 0.0, "states_at_fermi_level_per_eV_per_atom": 0.5, "unenhanced_sommerfeld_coefficient_mJ_per_K2_per_mol_of_atoms": 1.17, "density_g_per_cm3": 7.18, "volume_Å3_per_atom": 11.48, "magnetic_order": "none", "dimensions_of_bonding": 3, "is_polar": false, "nearest_neighbours_Å": {"Ni–Ni": 2.41, "Ni–Al": 2.43}, "neighbours": {"Ni1": "8 Ni (4 at 2.44 and 4 at 2.53 Å) and 4 Al at 2.45 Å [cuboctahedron]", "Ni2": "7 Ni (2 at 2.41, 2 at 2.43 and 3 at 2.53 Å) and 4 Al (2 at 2.46 and 2 at 2.54 Å)", "Ni3": "6 Ni (2 at 2.41, 2 at 2.43 and 2 at 2.44 Å) and 4 Al (1 at 2.43, 1 at 2.47 and 2 at 2.54 Å)", "Al": "10 Ni at 2.43 to 2.54 Å"}, "shortest_distances_of_other_pairs_Å": {"Al–Al": 3.17}, "lowest_mixture_of_other_formulas": [{"formula": "Ni3Al", "space_group": "Pm-3m", "share_of_atoms": 0.571, "formation_energy_eV_per_atom": -0.424, "structure_is_from": "the Materials Project"}, {"formula": "Ni2Al", "space_group": "Pmma", "share_of_atoms": 0.429, "formation_energy_eV_per_atom": -0.515, "structure_is_by_analogy": true}], "energy_above_that_mixture_meV_per_atom": 105}, "structure": {"cell": {"a": 5.81, "b": 10.927, "c": 5.062}, "sites": [["Ni", "4a", 0, 0, 0.25], ["Ni", "8h", 0, 0.2315, 0.25], ["Ni", "8l", 0.2175, 0.3816, 0], ["Al", "8l", 0.2006, 0.6073, 0]], "relaxed_in": "r²SCAN", "before_relaxation": {"source": "a calculated one from the Alexandria database", "space_group": "Cccm", "cell": {"a": 5.876, "b": 11.076, "c": 5.097}, "sites": [["Ni", "4a", 0, 0, 0.25], ["Ni", "8h", 0, 0.2309, 0.25], ["Ni", "8l", 0.2146, 0.3833, 0], ["Al", "8l", 0.2016, 0.6078, 0]]}}, "notes_on_the_results": {"notes": ["No lower state came from starting with parallel or opposed spins."]}, "run_times": {"relaxation_and_ground_state": ["The learned potential PET-OMat, first guess at the structure, which DFT may not use (14 atoms): 16 s on 4 vCPUs (Intel Xeon).", "r²SCAN single point, 10 runs (14 atoms): from 11 s (72 k-points, spin-polarised) to 54 s (192 k-points, spin-polarised, light settings) on 4 vCPUs, summing to 5.1 min.", "r²SCAN single point (14 atoms, 192 k-points, spin-polarised, light settings): 3 s on one H100 GPU.", "r²SCAN single point (14 atoms, 192 k-points, spin-polarised, light settings): 15 s on 16 vCPUs (AMD EPYC).", "r²SCAN relaxation (14 atoms, 240 k-points, 6 steps): 12 s on 16 vCPUs (AMD EPYC).", "r²SCAN single point with band energies (14 atoms, 300 k-points, bands at 246 k-points): 38 s on 4 vCPUs (Intel Xeon).", "Together these used 31 vCPU-minutes and 3 s of an H100."]}}